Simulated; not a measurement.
{"series": "The residual resistivity of HfN (rock salt) with Si on sites of Hf", "what_changes": "their number", "about": "These values are gathered from the members' own records, and the series may have further members that aren't given here. A pair of members is compared in the methods that have both. The methods disagree on it if two put it in opposite orders, each by more than any stated margin, and it's otherwise too close to tell if one is within that margin. Signs are counted likewise. A percentage is null where the mean size is within the margin. Agreement between methods doesn't show that they're right.", "quantities": [{"quantity": "the residual resistivity, in µΩ·cm", "methods_and_checks": ["The Kubo–Greenwood formula on plane-wave DFT in VASP, with our own extrapolation from an added scattering rate η to none, in three random supercells of about 200 sites, with their atoms at rest after relaxations by a learned potential and then PBEsol. The cells' scatter leaves a value unsure by several per cent or more, in all the methods alike, so close members' order is unsure. We didn't calculate whether a crystal would hold so much disorder. We compared about 680 of our results with about 3 defects for each 100 sites, in PBEsol, with the dilute limit by another method and program, which they needn't match exactly. In hosts with ample carriers, about 530 defects with no spin gave a median of 0.99 times that limit, with four fifths between 0.78 and 1.22 times, and all between 0.3 and 2.5. Another 70 weak scatterers, whose limit is under 5 µΩ·cm, gave 0.8 to 2.3 times, and 34 that were run with spin 0.2 to 1.9. In semimetals and other hosts with few carriers, 46 gave 0.1 to 3.3 times. That leaves out the cases that we call unresolved and ten whose guests lay in another place, and no larger amount was compared. The functionals share these errors, so their spread is no bound on them. This method narrowly passed its lab check on crystals. r²SCAN (or PBEsol, for three with moments) was off by a factor of 1.32 on average, where our limit for passing is 1.35, against the measured residual resistivities of 21 crystals with 2 to 26% of vacancies or solutes. It gave 0.6 to 1.3 times the measured value, but 3.5 times for one nitride whose perfect crystal is unstable. It put in the right order all ten pairs that differ only in amount, and whose measured values differ by over 20%. None had interstitials or exchanged atoms, and none was of NiAl, TiN, Ru, Mo, Rh or Ir."], "members": [{"member": "2.9 for each 100 of all its sites, which is 6% of its Hf sites", "r²SCAN": 29.7, "PBEsol": 27.9, "LDA": 27.8}, {"member": "5.8 for each 100 of all its sites, which is 12% of its Hf sites", "r²SCAN": 60.0, "PBEsol": 56.7, "LDA": 56.6}, {"member": "12.0 for each 100 of all its sites, which is 24% of its Hf sites", "note": "In the relaxation up to 14% of a cell's atoms on sites moved by over 0.6 Å, so the lattice has partly rebuilt itself, and the name says only how it began. A relaxation stopped early, with forces of up to 0.28 eV/Å and pressures of up to 0.1 GPa.", "r²SCAN": 180.0, "PBEsol": 168.0, "LDA": 167.0}], "agreement": {"margin": 2.0, "all methods": {"on_each_member's_sign": {"agree": 3, "disagree": 0}, "on_each_pair's_order": {"agree": 3, "disagree": 0}}, "PBEsol against r²SCAN": {"on_each_member's_sign": {"agree": 3, "disagree": 0}, "on_each_pair's_order": {"agree": 3, "disagree": 0}, "mean_difference": -5.7, "mean_absolute_difference_as_percent_of_the_mean_size": 6.3, "mean_absolute_difference_in_changes_between_members_as_percent_of_their_mean_size": 6.8}, "LDA against r²SCAN": {"on_each_member's_sign": {"agree": 3, "disagree": 0}, "on_each_pair's_order": {"agree": 3, "disagree": 0}, "mean_difference": -6.1, "mean_absolute_difference_as_percent_of_the_mean_size": 6.8, "mean_absolute_difference_in_changes_between_members_as_percent_of_their_mean_size": 7.4}}}]}